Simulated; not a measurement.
{"formula": "PtSeS", "space_group": "P3m1", "property": "Seebeck coefficient against doping and temperature", "of": {"carriers": "holes"}, "method": {"name": "Boltzmann equation at a constant relaxation time, on HSE06's bands with spin–orbit coupling, as our own script fitted them to its levels and r²SCAN's", "program": "The DFT code and BoltzTraP2 26.3.1", "known_error": "In our tests on 16 doped crystals with gaps under 1 eV in r²SCAN, it missed 66 measured coefficients by 20 μV/K in the median, and nine in ten by under 70."}, "notes": ["BoltzTraP2 interpolated the bands from 547 k-points that symmetry leaves distinct, and misses further points near the edges by about 1 meV.", "Each mass is that of one parabolic band with as many holes and the same conductivity or Seebeck coefficient. Those are of the holes alone, and count the undoped crystal's own among them.", "The values without an axis are for grains of all orientations side by side.", "While one sign of carrier conducts, the coefficient depends on how the relaxation time changes with energy, and not on its length. The second set of values has scattering in proportion to the density of states, which in doped crystals missed measurements by more, nearly always falling short, and sometimes had the wrong sign.", "Doping only moves the Fermi level in the static crystal's bands, which is crude at 10²¹ per cm³. Phonon drag and polarons are left out, and whether the crystal can be so doped or so heated isn't calculated."], "caution": "Some of these results are doubtful; see the notes after them.", "structure": {"cell": {"a": 3.641, "c": 5.179}, "sites": [["Pt", "1a", 0, 0, 0], ["Se", "1b", "1/3", "2/3", 0.256], ["S", "1c", "2/3", "1/3", 0.7678]], "relaxed_in": "r²SCAN+rVV10", "starting_structure": "a calculated one from the Materials Project"}, "values": {"net_doping_per_cm3": [1e+18, 1e+19, 1e+20, 1e+21], "seebeck_coefficient_microvolt_per_K": {"300 K": [465, 271, 110, 35], "600 K": [423, 373, 194, 68], "900 K": [-99, 258, 248, 100]}, "seebeck_coefficient_with_scattering_by_density_of_states_microvolt_per_K": {"300 K": [419, 224, 65, 18], "600 K": [440, 308, 130, 36], "900 K": [156, 297, 180, 54]}, "seebeck_coefficient_by_axis_microvolt_per_K": {"a": {"300 K": [490, 295, 128, 38], "600 K": [392, 400, 217, 76], "900 K": [-158, 241, 271, 110]}, "c": {"300 K": [451, 256, 95, 28], "600 K": [451, 349, 170, 55], "900 K": [-10, 278, 221, 80]}}, "conductivity_over_relaxation_time_1e18_per_ohm_m_s": {"300 K": [0.044, 0.44, 4.4, 45], "600 K": [0.053, 0.45, 4.5, 44], "900 K": [0.43, 0.59, 4.5, 44]}, "conductivity_over_relaxation_time_by_axis_1e18_per_ohm_m_s": {"a": {"300 K": [0.024, 0.25, 3.0, 43], "600 K": [0.038, 0.31, 3.4, 43], "900 K": [0.38, 0.49, 3.7, 43]}, "c": {"300 K": [0.085, 0.83, 7.3, 49], "600 K": [0.083, 0.72, 6.6, 48], "900 K": [0.51, 0.81, 6.1, 46]}}, "undoped_seebeck_coefficient_microvolt_per_K": {"300 K": -357, "600 K": -215, "900 K": -158}, "undoped_seebeck_coefficient_with_scattering_by_density_of_states_microvolt_per_K": {"300 K": -113, "600 K": 81, "900 K": 115}, "undoped_seebeck_coefficient_by_axis_microvolt_per_K": {"a": {"300 K": -644, "600 K": -330, "900 K": -216}, "c": {"300 K": -5, "600 K": -53, "900 K": -69}}, "undoped_conductivity_over_relaxation_time_1e18_per_ohm_m_s": {"300 K": 3.5e-05, "600 K": 0.032, "900 K": 0.43}, "undoped_conductivity_over_relaxation_time_by_axis_1e18_per_ohm_m_s": {"a": {"300 K": 2.9e-05, "600 K": 0.028, "900 K": 0.4}, "c": {"300 K": 4.8e-05, "600 K": 0.04, "900 K": 0.51}}, "undoped_carriers_of_each_sign_per_cm3": {"300 K": 290000000000000.0, "600 K": 2.8e+17, "900 K": 4e+18}, "fermi_level_below_the_valence_band_top_eV": {"300 K": [-0.08, -0.01, 0.09, 0.36], "600 K": [-0.21, -0.09, 0.06, 0.35], "900 K": [-0.25, -0.17, 0.01, 0.34]}, "conductivity_mass_in_electron_masses": {"300 K": [0.64, 0.63, 0.64, 0.63], "600 K": [0.63, 0.63, 0.63, 0.63], "900 K": [0.63, 0.63, 0.63, 0.65]}, "seebeck_mass_in_electron_masses": {"300 K": [0.8, 0.8, 0.87, 1.2], "600 K": [0.91, 0.92, 0.98, 1.2], "900 K": [1.0, 1.0, 1.1, 1.2]}, "highest_power_factor_over_relaxation_time_1e10_W_per_m_K2_s": {"300 K": 6.8, "600 K": 23, "900 K": 44}, "doping_at_that_power_factor_per_cm3": {"300 K": 4e+20, "600 K": 5e+20, "900 K": 8e+20}, "seebeck_coefficient_at_that_power_factor_microvolt_per_K": {"300 K": 58, "600 K": 100, "900 K": 114}, "with_a_coefficient_of_at_least_100_microvolt_per_K": {"highest_power_factor_over_relaxation_time_1e10_W_per_m_K2_s": {"300 K": 5.5}, "doping_at_that_power_factor_per_cm3": {"300 K": 1e+20}, "seebeck_coefficient_at_that_power_factor_microvolt_per_K": {"300 K": 101}}, "gap_of_these_bands_eV": 0.58}, "ground_state": {"method": "r²SCAN+rVV10", "program": "dft", "energy_above_hull_meV_per_atom": 11, "magnetic_order": "none"}, "notes_on_the_results": {"notes": ["The bands are r²SCAN's, corrected by a fit to HSE06's own levels at 72 k-points. Near the edges the fit misses a point that is left out of it by about 3 meV, on average.", "The bands have a gap of 0.58 eV, against a gap of 0.26 eV in r²SCAN with spin–orbit coupling.", "Within 0.3 eV of their top, the valence bands have maxima at Γ (one valley).", "The undoped crystal's own electrons and holes change the coefficient by 10 μV/K or more up to 10¹⁸ per cm³ at 600 K and up to 10¹⁹ at 900 K, and the second set's often at heavier doping and lower temperature too. Those values, of which some even have their sign reversed, hang on the gap, and on giving electrons and holes the same relaxation time.", "The undoped values hang on the gap, and the coefficient above all on the assumption that electrons and holes have the same relaxation time. At 600 and 900 K the two sets disagree even in its sign, so the bands alone don't settle it. At 300 K they hold only for a perfect crystal, since a real one's defects can outnumber so few carriers. At 300 K the coefficient can be tens of μV/K off, since the sums count no state over 18 kT from the Fermi level.", "The highest power factor is sought among the dopings of 10¹⁷ to 10²¹ per cm³ that give the coefficient the carriers' own sign, and leave the Fermi level within 0.5 eV of the gap. At 300 K its coefficient is under 100 μV/K in size, so the carriers' own conduction of heat would leave a poor thermoelectric.", "The remaining notes are on the crystal's structure and ground state.", "In r²SCAN+rVV10, a gap as narrow as this crystal's is often half the real one, or less."]}, "run_times": {"this_property": ["r²SCAN single point, 2 runs (3 atoms): 6 s (240 k-points) and 9 s (700 k-points) on 4 vCPUs (AMD EPYC).", "r²SCAN single point with band energies, 3 runs (3 atoms, 450 k-points): from 7 s (bands at 31 k-points) to 10 s (bands at 232 k-points) on 4 vCPUs (AMD EPYC), summing to 25 s.", "r²SCAN+SOC single point with band energies, 4 runs (3 atoms, 384 k-points): from 8 s (bands at 24 k-points) to 21 s (bands at 80 k-points) on 4 vCPUs, summing to 50 s.", "r²SCAN+SOC single point with band energies, 2 runs (3 atoms, 384 k-points): 10 s (bands at 258 k-points) and 13 s (bands at 263 k-points) on 16 vCPUs (AMD EPYC).", "Gaussian-process model of a hybrid's correction to the bands, 3 runs: 1 to 2 s each on 4 vCPUs (Intel Xeon), summing to 4 s.", "HSE06+SOC single point with band energies, 2 runs (3 atoms, 144 k-points, light settings): 46 s (bands at 28 k-points) and 68 s (bands at 20 k-points) on 16 vCPUs.", "BoltzTraP2, band interpolation and Boltzmann transport (3 atoms, 8 bands, 547 irreducible k-points): 13 s on 4 vCPUs (Intel Xeon).", "BoltzTraP2, band interpolation and search for valleys (3 atoms, 8 bands, 547 irreducible k-points): 8 s on 4 vCPUs (Intel Xeon).", "Together these used 44 vCPU-minutes."]}}